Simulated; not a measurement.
{"material": "amorphous Zn₆₆Ga₁₇Ge₁₇ oxide", "nominal_atomic_percent": {"Ga": 7.54, "Ge": 7.54, "O": 55.65, "Zn": 29.27}, "how_its_cells_were_made": "The learned potential PET-MAD-S 1.6 cooled 6 melts of about 100 atoms (starting temperature 2600 to 3600 K) at 56 to 80 K/ps, with its pressure corrected to DFT's, to 45% of their starting temperature, and then to 300 K in a few ps. VASP, in r²SCAN+rVV10 without spin, then relaxed each glass's atoms and volume at 0 K. Springs kept the hot anions from pairing. So fast a quench leaves more disorder than a real glass has, and the composition may really crystallise or unmix.", "cell": "Number 5 of 6. One cell's values scatter about the glass's.", "atoms_in_the_cell": {"Ga": 8, "Ge": 7, "O": 55, "Zn": 29}, "structure": {"method": "A learned potential's quench, last relaxed in r²SCAN+rVV10 by our DFT code.", "cubic_cell_side_angstrom": 10.524, "positions_angstrom": {"Ga": [[6.06, 6.11, 2.98], [3.2, 2.44, 5.87], [8.55, 10.34, 5.11], [9.14, 9.12, 10.48], [10.45, 7.58, 7.41], [4.92, 9.36, 1.96], [3.51, 10.0, 8.16], [2.64, 0.87, 3.25]], "Ge": [[8.71, 2.96, 6.66], [1.23, 10.34, 5.64], [8.39, 4.33, 1.11], [3.58, 2.49, 9.18], [0.23, 2.52, 2.29], [3.18, 4.08, 3.28], [5.37, 5.99, 8.15]], "O": [[7.13, 10.22, 3.8], [3.06, 0.77, 9.51], [0.96, 6.06, 7.63], [7.85, 1.53, 6.01], [5.8, 7.48, 7.4], [10.34, 6.01, 5.0], [2.75, 4.32, 5.06], [10.43, 3.31, 6.65], [7.66, 9.18, 6.23], [7.88, 4.07, 5.48], [6.68, 5.5, 9.21], [7.24, 6.86, 4.26], [4.45, 7.58, 4.76], [10.52, 1.36, 9.08], [8.89, 7.81, 1.32], [3.42, 5.32, 2.06], [4.25, 10.38, 3.45], [2.66, 2.65, 7.54], [1.93, 1.54, 4.87], [1.69, 9.74, 3.98], [8.85, 0.2, 0.93], [10.15, 0.39, 6.12], [4.01, 5.89, 9.23], [9.66, 1.76, 3.42], [9.79, 8.81, 8.67], [0.5, 9.48, 0.53], [5.72, 0.23, 1.03], [3.31, 8.72, 1.46], [5.3, 10.13, 8.07], [5.21, 2.46, 8.38], [7.35, 8.56, 9.85], [9.5, 9.25, 3.81], [6.6, 2.24, 2.98], [2.88, 10.27, 6.4], [5.02, 4.93, 6.79], [2.53, 8.59, 8.67], [8.92, 4.51, 2.8], [3.71, 2.46, 2.89], [9.95, 3.08, 0.86], [8.23, 3.44, 8.26], [4.49, 3.28, 0.11], [8.77, 6.69, 7.29], [0.79, 8.55, 6.08], [6.85, 5.38, 1.48], [1.31, 3.81, 2.89], [7.77, 0.67, 8.77], [2.1, 3.38, 9.82], [6.02, 7.86, 2.13], [9.15, 5.47, 10.5], [0.84, 6.97, 2.69], [5.07, 4.81, 3.92], [7.44, 2.98, 0.43], [4.99, 2.09, 5.62], [1.72, 6.57, 0.12], [1.34, 1.15, 1.89]], "Zn": [[1.26, 0.7, 10.36], [5.33, 2.38, 1.54], [8.47, 6.0, 5.46], [3.03, 4.83, 0.18], [6.21, 8.08, 5.54], [2.11, 8.61, 10.5], [8.18, 2.99, 3.77], [0.32, 7.89, 4.3], [6.31, 1.14, 7.4], [4.08, 5.87, 5.41], [8.82, 1.8, 10.08], [0.94, 4.89, 6.08], [10.38, 10.1, 2.29], [5.91, 3.79, 5.47], [7.57, 8.3, 7.94], [10.46, 6.71, 0.86], [7.16, 6.97, 0.4], [0.85, 2.94, 8.37], [7.9, 8.35, 2.99], [6.27, 3.57, 9.52], [0.09, 5.3, 3.25], [7.45, 0.68, 2.08], [6.31, 10.26, 9.75], [2.37, 6.64, 8.7], [3.46, 9.12, 4.83], [2.61, 7.06, 2.01], [8.62, 5.32, 8.64], [5.7, 0.98, 4.23], [9.49, 0.11, 7.97]]}}, "density": {"method": "The volume that VASP's r²SCAN+rVV10 gave after the learned potential's quench.", "known_error": "It was 4% from the measured density (root mean square) in 45 oxide glasses and dense films.", "g_per_cm3": 5.47}, "thermal_conductivity": {"method": "Calculated by the harmonic theory of Allen and Feldman, in r²SCAN+rVV10 without spin, by our plane-wave PAW DFT code. That relaxed the cell's atoms again at its volume, to 0.003 eV/Å, and found its force constants by perturbation theory, at 500 eV and Γ. They were interpolated to 4×4×4 wavevectors, with the long-ranged forces of the Born charges. A mode's diffusivity sums its couplings to the others by the heat flux, and we gave that sum's delta function a Gaussian's standard deviation of 1 meV, which is four spacings of the lower half of the modes. The modes have Bose–Einstein statistics, and the structure is frozen at every temperature. Anharmonicity, the long free paths of sound waves, any electrons' heat and a film's interfaces are left out.", "known_error": "It usually reads low, and it failed its check on films. For about 55 bulk oxide glasses at room temperature, it gave a median 0.8 of the measured value, and 0.65 to 1.1 for eight in ten. About a quarter of those were measured as diffusivities, which we multiplied by our own heat capacities. For 19 oxide and nitride films the median was 0.8 too, but that range was 0.5 to 1.6, and it predicted the changes between one laboratory's films no better than assuming none. In–Zn and In–Ga–Zn oxides read 0.45 to 0.75, and no oxide of Hf or Zr could be checked. Other temperatures are nearly unchecked, and the cold values can be much lower still, as Si₃N₄'s was at 100 K.", "at_300_k_w_per_m_k": 0.773, "along_x_y_and_z_at_300_k_w_per_m_k": [0.812, 0.724, 0.781], "by_temperature_w_per_m_k": {"100 K": 0.447, "150 K": 0.582, "200 K": 0.672, "250 K": 0.732, "300 K": 0.773, "400 K": 0.822, "500 K": 0.849, "600 K": 0.865}}, "dielectric_response": {"method": "Perturbation theory in r²SCAN+rVV10 by our DFT code, on a shifted 2×2×2 mesh, with the ions' part from the harmonic modes at Γ. One soft mode can dominate that part in a cell.", "known_error": "These weren't themselves checked against measurements. In 356 oxide cells both constants were a median 2% above those of a method in VASP, whose static constant erred by about 25% against measured oxides. That one was 1.6 to 1.8 times too high for five of nine films with much La or Zr, and only 0.4 to 0.6 of the four highest measured constants, those of Nb₂O₅, SrTa₂O₆, LaLuO₃ and a bismuth borate.", "electronic_dielectric_constant": 3.93, "static_dielectric_constant": 12.8, "mean_born_charges_e": {"Ga": 2.97, "Ge": 3.47, "O": -1.99, "Zn": 2.12}}, "run_times": ["r²SCAN+rVV10 relaxation, perturbation theory with a field and Allen–Feldman sums in our DFT code (99 atoms): 536 s on 16 vCPUs (AMD EPYC)."]}